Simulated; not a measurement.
{"material": "TaB₂ on InP(110)", "family": "semiconductors under one contact", "design": {"semiconductor": "InP", "face": "(110)", "contact": "TaB2"}, "name": "TaB₂ on InP(110)", "semiconductor": "InP", "semiconductor_face": "(110)", "contact": "TaB2", "contact_structure": "AlB₂ type", "contact_space_group": "P6/mmm", "spin": "none, so any magnetic order is left out", "terminating_element": null, "segregated_element": null, "method": "Periodic cells of alternating semiconductor and contact, each with two interfaces and its own orientation of the contact, which takes the strain. The learned potential PET-MAD chose each cell's endings and arrangement. Our DFT code then relaxed all but the semiconductor's middle in r²SCAN (PAW, 480 eV). A barrier joins r²SCAN's Fermi level to the bulk's HSE06 band edges through the electrostatic potential in that middle, with spin–orbit coupling in the valence edge. It and the interface energy are means of the cell's two interfaces. The interface energy is against the bulk semiconductor and the strained contact, whose strain energy is the learned potential's, at the chemical potentials given, which are in the middle of any range that is left free, and against the pure element for any added atoms. That with no reservoir has each cell at the potentials that favour it least, of those that the two crystals allow. A relaxation has settled once its forces are under 0.12 eV/Å and the next step promises under 0.03 eV, or once they are under 0.35 eV/Å and two steps have gained under 0.03 eV.", "check_against_measurements": {"summary": "The calculated electron barriers were compared with 84 published values, for cleanly laid metals and a few silicides on 16 semiconductors, and their difference between two semiconductors under one contact was 0.42 eV off (root mean square), or 0.38 eV without two partly finished cases. Diamond, SiC, GaN and ZnO were then set aside, as their barriers had been 0.6 to 1.2 eV off in separate checks of changing the contact, and on the other eleven it was 0.30 eV off, against 0.58 eV for predicting none, with barriers that were 0.16 eV too low on average, and nearly 0.4 eV on ZnS, ZnTe and CdTe. The difference between two contacts on one III–V crystal was worse than predicting none, and so was that between two nitrides or other such compounds on Si or Ge. On Ge, counting a later comparison, six of the seven contacts that were calculated under 0.35 eV measure 0.49 to 0.60. The ordered alloys, InAs, GaSb, AlSb, AlP, BP, BAs, BeTe, CdSe, the polar faces of CdS, compound contacts on any of these but Si and Ge, hole barriers, interface energies and the effect of changing the face are unchecked.", "properties": {"electron barrier": {"bar": "missed, with an error in a change of 0.42 eV, against a bar of 0.40 and 1.50 for predicting no change, once two partly finished cases are counted", "least_change_taken_as_resolved": "0.45 eV"}}, "failed": {"a barrier's change between two contacts on one III–V crystal": "an error in a change of 0.22 eV, against a bar of 0.40 and 0.17 for predicting no change", "a barrier's change between two nitrides or other such compounds on Si or Ge": "an error in a change of 0.36 eV, against a bar of 0.40 and 0.26 for predicting no change"}}, "notes": ["every interface is clean and at 0 K; the search lets the outer 3 to 4 Å of each crystal mix, which for a reactive metal can take up most or all of the contact, as that may be only 11 Å thick", "the search is short and can miss the lowest arrangement, and the barriers have no image lowering or band bending", "the k-mesh is shifted to leave out the zone's centre, so states at a band's very edge aren't sampled; a negative barrier means that the Fermi level lies in the band, and its size is rough", "VASP supplied the band edges' small steps from the k-mesh to the true extrema, and the spin–orbit shift"], "caution": "Some of these results are doubtful; see the notes after them.", "electron_barrier_eV": 0.39, "hole_barrier_eV": 0.95, "hse06_band_gap_eV": 1.34, "interface_energy_J_per_m2": 1.22, "interface_energy_with_no_reservoir_J_per_m2": 2.09, "values_are": "means over the cells", "cells_without_a_result": 0, "barrier_standard_error_eV": 0.1, "barrier_standard_error_is": "from these cells' scatter", "chemical_potentials_against_the_elements_eV": {"In": -0.38, "P": -0.38, "Ta": -1.02, "B": -0.51}, "cells": [{"contact_face": "(10-10)", "contact_strains_percent": [1.0, -4.5], "area_angstrom2": 98.6, "formula": "B100In50P54Ta60", "electron_barrier_eV": 0.48, "hole_barrier_eV": 0.86, "interface_energy_J_per_m2": 1.2, "depth_of_the_deepest_atom_whose_bonding_differs_from_the_bulks_angstrom": 4.1, "k_mesh": [4, 2, 1], "largest_force_eV_per_angstrom": 0.087, "relaxation_settled": true, "thickest_mixed_layer_angstrom": 0.0, "contact_atoms": 160, "contact_atoms_over_3.6_angstrom_from_the_semiconductors": 109, "structure_from_the_learned_potential": {"lattice_angstrom": [[0.0, 5.904, 0.0], [-16.698, 0.0, 0.0], [6.7, -1.582, 42.044]], "species": ["Ta", "Ta", "Ta", "Ta", "Ta", "Ta", "Ta", "Ta", "Ta", "Ta", "B", "B", "B", "B", "B", "B", "B", "B", "B", "B", "B", "B", "B", "B", "B", "B", "B", "B", "B", "B", "Ta", "Ta", "Ta", "Ta", "Ta", "Ta", "Ta", "Ta", "Ta", "Ta", "P", "P", "P", "P", "P", "P", "P", "P", "In", "In", "In", "In", "In", "In", "In", "In", "In", "In", "P", "P", "P", "P", "In", "In", "In", "In", "P", "P", "P", "P", "In", "In", "In", "In", "P", "P", "P", "P", "In", "In", "In", "In", "P", "P", "P", "P", "In", "In", "In", "In", "P", "P", "P", "P", "In", "In", "In", "In", "P", "P", "P", "P", "In", "In", "In", "In", "P", "P", "P", "P", "P", "In", "P", "P", "In", "In", "In", "P", "P", "In", "In", "In", "P", "P", "In", "P", "P", "P", "P", "In", "In", "In", "In", "P", "In", "In", "In", "In", "P", "P", "P", "P", "P", "P", "Ta", "Ta", "Ta", "Ta", "Ta", "Ta", "Ta", "Ta", "Ta", "Ta", "B", "B", "B", "B", "B", "B", "B", "B", "B", "B", "B", "B", "B", "B", "B", "B", "B", "B", "B", "B", "Ta", "Ta", "Ta", "Ta", "Ta", "Ta", "Ta", "Ta", "Ta", "Ta", "B", "B", "B", "B", "B", "B", "B", "B", "B", "B", "B", "B", "B", "B", "B", "B", "B", "B", "B", "B", "Ta", "Ta", "Ta", "Ta", "Ta", "Ta", "Ta", "Ta", "Ta", "Ta", "B", "B", "B", "B", "B", "B", "B", "B", "B", "B", "B", "B", "B", "B", "B", "B", "B", "B", "B", "B", "Ta", "Ta", "Ta", "Ta", "Ta", "Ta", "Ta", "Ta", "Ta", "Ta", "B", "B", "B", "B", "B", "B", "B", "B", "B", "B", "B", "B", "B", "B", "B", "B", "B", "B", "B", "B"], "cartesian_positions_angstrom": [[-10.636, 2.88, -15.581], [-7.258, 2.878, -15.576], [-10.628, 5.833, -15.575], [-7.268, 5.83, -15.57], [-3.952, 2.878, -15.522], [-13.947, 2.884, -15.533], [-13.96, 5.837, -15.516], [-3.944, 5.83, -15.507], [-0.612, 2.881, -15.486], [-0.61, 5.834, -15.477], [-8.947, 4.354, -14.686], [-8.95, 1.402, -14.683], [-12.285, 4.368, -14.63], [-5.615, 4.356, -14.616], [-5.614, 1.396, -14.615], [-12.286, 1.4, -14.625], [-15.623, 4.358, -14.579], [-15.621, 1.413, -14.577], [-2.288, 4.351, -14.56], [-2.291, 1.404, -14.556], [-8.946, 2.877, -13.807], [-8.953, 5.828, -13.779], [-12.252, 2.883, -13.742], [-5.645, 2.875, -13.719], [-15.598, 2.887, -13.675], [-15.605, 5.838, -13.67], [-5.649, 5.826, -13.683], [-2.301, 5.829, -13.658], [-2.312, 2.874, -13.651], [-12.27, 5.836, -13.682], [-10.587, 4.341, -12.97], [-7.317, 1.415, -12.951], [-7.318, 4.33, -12.948], [-10.589, 1.42, -12.951], [-13.9, 4.336, -12.88], [-4.0, 4.324, -12.863], [-13.911, 1.457, -12.872], [-4.012, 1.414, -12.839], [-0.589, 1.434, -12.814], [-0.6, 4.329, -12.812], [-8.933, 5.818, -11.714], [-15.55, 5.846, -11.603], [-2.283, 5.812, -11.57], [-7.878, 2.834, -10.977], [-10.07, 2.901, -10.979], [-0.489, 2.882, -10.774], [-4.501, 2.862, -10.772], [-13.55, 2.984, -10.793], [-12.351, 6.009, -10.627], [-4.789, 5.661, -10.268], [-2.472, 2.597, -9.336], [-15.384, 3.407, -9.043], [-11.526, 3.311, -8.927], [-6.772, 3.606, -8.862], [-16.44, 5.678, -7.464], [-12.416, 5.872, -7.422], [-8.221, 5.841, -7.415], [-4.209, 5.897, -7.381], [-14.572, 1.524, -7.346], [-10.368, 1.5, -7.332], [-6.242, 1.6, -7.3], [-1.974, 1.292, -7.254], [-10.436, 2.952, -5.218], [-6.262, 2.952, -5.218], [-2.087, 2.952, -5.218], [-14.611, 2.952, -5.218], [-12.524, 4.428, -5.218], [-8.349, 4.428, -5.218], [-4.174, 4.428, -5.218], [0.0, 4.428, -5.218], [-8.349, 0.0, -3.131], [-4.174, 0.0, -3.131], [0.0, 0.0, -3.131], [-12.524, 0.0, -3.131], [-10.436, 1.476, -3.131], [-6.262, 1.476, -3.131], [-2.087, 1.476, -3.131], [-14.611, 1.476, -3.131], [-6.262, 2.952, -1.044], [-2.087, 2.952, -1.044], [-14.611, 2.952, -1.044], [-10.436, 2.952, -1.044], [-8.349, 4.428, -1.044], [-4.174, 4.428, -1.044], [0.0, 4.428, -1.044], [-12.524, 4.428, -1.044], [-4.174, 0.0, 1.044], [0.0, 0.0, 1.044], [-12.524, 0.0, 1.044], [-8.349, 0.0, 1.044], [-6.262, 1.476, 1.044], [-2.087, 1.476, 1.044], [-14.611, 1.476, 1.044], [-10.436, 1.476, 1.044], [-2.087, 2.952, 3.131], [-14.611, 2.952, 3.131], [-10.436, 2.952, 3.131], [-6.262, 2.952, 3.131], [-4.174, 4.428, 3.131], [0.0, 4.428, 3.131], [-12.524, 4.428, 3.131], [-8.349, 4.428, 3.131], [0.0, 0.0, 5.218], [-12.524, 0.0, 5.218], [-8.349, 0.0, 5.218], [-4.174, 0.0, 5.218], [-2.087, 1.476, 5.218], [-14.611, 1.476, 5.218], [-10.436, 1.476, 5.218], [-6.262, 1.476, 5.218], [-8.351, 4.401, 7.272], [-10.453, 2.962, 7.274], [-12.549, 4.413, 7.284], [-4.159, 4.42, 7.295], [-6.258, 2.952, 7.298], [-14.646, 2.96, 7.298], [-2.073, 2.935, 7.352], [-0.015, 4.466, 7.384], [-10.451, 1.446, 9.305], [-8.379, 5.85, 9.353], [-4.209, 5.915, 9.362], [-12.541, 5.875, 9.362], [-6.304, 1.47, 9.369], [-14.611, 1.519, 9.403], [0.006, 0.034, 9.513], [-2.095, 1.492, 9.515], [-4.286, 4.374, 11.394], [-8.472, 4.424, 11.51], [-12.442, 4.465, 11.531], [-10.472, 2.585, 11.618], [-2.065, 3.006, 11.616], [-6.382, 2.708, 11.656], [-14.48, 2.659, 11.754], [-16.568, 4.593, 11.781], [-10.59, 5.813, 13.066], [-14.141, 5.861, 13.129], [-7.184, 0.115, 13.147], [-3.444, 5.766, 13.334], [-0.83, 5.635, 13.543], [-2.318, 2.738, 14.357], [-5.61, 2.782, 14.496], [-15.554, 2.778, 14.491], [-8.922, 2.778, 14.544], [-12.264, 2.772, 14.538], [-0.582, 1.286, 15.703], [-0.617, 4.249, 15.712], [-3.922, 1.291, 15.796], [-10.594, 4.278, 15.804], [-7.242, 4.273, 15.819], [-13.943, 4.273, 15.803], [-7.247, 1.277, 15.836], [-10.592, 1.271, 15.823], [-13.941, 1.274, 15.821], [-3.919, 4.228, 15.842], [-2.25, 5.721, 16.585], [-15.627, 5.722, 16.58], [-8.924, 5.725, 16.597], [-12.268, 5.725, 16.59], [-5.576, 5.722, 16.611], [-15.625, 2.773, 16.612], [-12.267, 2.773, 16.626], [-8.924, 2.775, 16.634], [-2.246, 2.766, 16.643], [-5.587, 2.772, 16.663], [-2.238, 1.29, 17.496], [-15.628, 4.25, 17.49], [-15.628, 1.293, 17.493], [-2.239, 4.247, 17.505], [-8.929, 4.254, 17.52], [-12.268, 4.253, 17.514], [-8.93, 1.293, 17.526], [-12.268, 1.292, 17.52], [-5.584, 1.293, 17.535], [-5.589, 4.251, 17.536], [-0.586, 5.723, 18.401], [-13.947, 2.773, 18.413], [-10.596, 2.773, 18.424], [-0.584, 2.767, 18.414], [-7.267, 2.775, 18.436], [-3.905, 5.723, 18.436], [-13.944, 5.723, 18.426], [-10.598, 5.723, 18.438], [-7.263, 5.724, 18.445], [-3.906, 2.772, 18.443], [-2.243, 1.294, 19.326], [-15.61, 1.296, 19.315], [-12.272, 1.299, 19.327], [-8.936, 1.299, 19.338], [-5.591, 1.297, 19.339], [-2.242, 4.249, 19.329], [-15.61, 4.247, 19.316], [-12.272, 4.247, 19.328], [-8.936, 4.248, 19.338], [-5.591, 4.249, 19.34], [-2.244, 5.724, 20.229], [-15.604, 5.723, 20.217], [-12.269, 5.724, 20.23], [-8.939, 5.725, 20.24], [-5.595, 5.724, 20.237], [-2.244, 2.771, 20.226], [-15.602, 2.772, 20.219], [-12.269, 2.773, 20.231], [-8.94, 2.773, 20.242], [-5.597, 2.772, 20.237], [-0.57, 4.248, 21.112], [-13.931, 4.25, 21.124], [-10.606, 4.25, 21.136], [-7.276, 4.25, 21.135], [-3.919, 4.249, 21.123], [-0.57, 1.297, 21.111], [-13.931, 1.297, 21.122], [-10.606, 1.298, 21.135], [-7.276, 1.298, 21.134], [-3.919, 1.297, 21.123], [-2.245, 5.725, 22.014], [-15.597, 5.724, 22.013], [-12.269, 5.725, 22.031], [-8.944, 5.726, 22.037], [-5.601, 5.725, 22.02], [-2.245, 2.773, 22.013], [-15.596, 2.773, 22.014], [-12.269, 2.774, 22.032], [-8.944, 2.774, 22.038], [-5.601, 2.774, 22.02], [-2.246, 4.248, 22.905], [-15.593, 4.248, 22.911], [-12.267, 4.249, 22.933], [-8.946, 4.25, 22.937], [-5.604, 4.249, 22.914], [-2.246, 1.297, 22.907], [-15.594, 1.296, 22.909], [-12.267, 1.297, 22.933], [-8.945, 1.298, 22.938], [-5.604, 1.297, 22.913], [-0.562, 2.773, 23.795], [-13.927, 2.773, 23.822], [-10.609, 2.774, 23.84], [-7.277, 2.775, 23.82], [-3.93, 2.774, 23.794], [-0.562, 5.724, 23.795], [-13.927, 5.725, 23.822], [-10.609, 5.726, 23.84], [-7.277, 5.726, 23.821], [-3.929, 5.725, 23.795], [-2.248, 4.249, 24.68], [-15.595, 4.248, 24.706], [-12.271, 4.25, 24.744], [-8.942, 4.251, 24.741], [-5.604, 4.251, 24.7], [-2.246, 1.297, 24.683], [-15.594, 1.297, 24.7], [-12.272, 1.297, 24.744], [-8.942, 1.3, 24.741], [-5.603, 1.299, 24.696], [-2.247, 2.775, 25.571], [-15.596, 2.773, 25.604], [-12.272, 2.775, 25.65], [-8.94, 2.777, 25.645], [-5.602, 2.778, 25.597], [-2.247, 5.722, 25.572], [-15.596, 5.722, 25.605], [-12.273, 5.723, 25.651], [-8.94, 5.726, 25.646], [-5.602, 5.724, 25.599]]}, "structure_relaxed_in_r2scan": {"lattice_angstrom": [[0.0, 5.904, 0.0], [-16.698, 0.0, 0.0], [6.675, -1.642, 42.085]], "species": ["Ta", "Ta", "Ta", "Ta", "Ta", "Ta", "Ta", "Ta", "Ta", "Ta", "B", "B", "B", "B", "B", "B", "B", "B", "B", "B", "B", "B", "B", "B", "B", "B", "B", "B", "B", "B", "Ta", "Ta", "Ta", "Ta", "Ta", "Ta", "Ta", "Ta", "Ta", "Ta", "P", "P", "P", "P", "P", "P", "P", "P", "In", "In", "In", "In", "In", "In", "In", "In", "In", "In", "P", "P", "P", "P", "In", "In", "In", "In", "P", "P", "P", "P", "In", "In", "In", "In", "P", "P", "P", "P", "In", "In", "In", "In", "P", "P", "P", "P", "In", "In", "In", "In", "P", "P", "P", "P", "In", "In", "In", "In", "P", "P", "P", "P", "In", "In", "In", "In", "P", "P", "P", "P", "P", "In", "P", "P", "In", "In", "In", "P", "P", "In", "In", "In", "P", "P", "In", "P", "P", "P", "P", "In", "In", "In", "In", "P", "In", "In", "In", "In", "P", "P", "P", "P", "P", "P", "Ta", "Ta", "Ta", "Ta", "Ta", "Ta", "Ta", "Ta", "Ta", "Ta", "B", "B", "B", "B", "B", "B", "B", "B", "B", "B", "B", "B", "B", "B", "B", "B", "B", "B", "B", "B", "Ta", "Ta", "Ta", "Ta", "Ta", "Ta", "Ta", "Ta", "Ta", "Ta", "B", "B", "B", "B", "B", "B", "B", "B", "B", "B", "B", "B", "B", "B", "B", "B", "B", "B", "B", "B", "Ta", "Ta", "Ta", "Ta", "Ta", "Ta", "Ta", "Ta", "Ta", "Ta", "B", "B", "B", "B", "B", "B", "B", "B", "B", "B", "B", "B", "B", "B", "B", "B", "B", "B", "B", "B", "Ta", "Ta", "Ta", "Ta", "Ta", "Ta", "Ta", "Ta", "Ta", "Ta", "B", "B", "B", "B", "B", "B", "B", "B", "B", "B", "B", "B", "B", "B", "B", "B", "B", "B", "B", "B"], "cartesian_positions_angstrom": [[-10.595, 2.9, -15.596], [-7.244, 2.899, -15.6], [-10.592, 5.856, -15.612], [-7.241, 5.85, -15.624], [-3.918, 2.898, -15.55], [-13.919, 2.902, -15.554], [-13.944, 5.852, -15.556], [-3.924, 5.846, -15.569], [-0.588, 2.9, -15.519], [-0.577, 5.848, -15.574], [-8.915, 4.38, -14.678], [-8.918, 1.423, -14.674], [-12.249, 4.377, -14.641], [-5.584, 4.373, -14.639], [-5.583, 1.424, -14.642], [-12.251, 1.429, -14.635], [-15.608, 4.378, -14.59], [-15.603, 1.425, -14.589], [-2.26, 4.372, -14.613], [-2.256, 1.423, -14.619], [-8.914, 2.9, -13.808], [-8.914, 5.854, -13.784], [-12.224, 2.902, -13.721], [-5.604, 2.902, -13.728], [-15.576, 2.904, -13.696], [-15.602, 5.852, -13.68], [-5.602, 5.85, -13.744], [-2.26, 5.849, -13.76], [-2.28, 2.896, -13.71], [-12.246, 5.856, -13.749], [-10.552, 4.382, -12.957], [-7.28, 1.427, -12.962], [-7.288, 4.369, -12.955], [-10.558, 1.424, -12.931], [-13.872, 4.356, -12.879], [-3.932, 4.369, -12.868], [-13.893, 1.456, -12.871], [-3.935, 1.419, -12.884], [-0.606, 1.415, -12.824], [-0.622, 4.393, -12.809], [-8.86, 5.842, -11.649], [-15.511, 5.858, -11.573], [-2.301, 5.851, -11.388], [-7.822, 2.85, -10.952], [-10.044, 2.938, -10.953], [-0.498, 2.903, -10.804], [-4.536, 2.808, -10.787], [-13.58, 2.98, -10.749], [-12.215, 5.865, -10.68], [-4.78, 5.581, -10.229], [-2.465, 2.286, -9.466], [-15.44, 3.44, -9.034], [-11.588, 3.23, -8.94], [-6.764, 3.632, -8.816], [-16.458, 5.676, -7.456], [-12.48, 5.867, -7.406], [-8.234, 5.834, -7.434], [-4.226, 5.969, -7.297], [-14.594, 1.544, -7.362], [-10.42, 1.488, -7.346], [-6.275, 1.601, -7.305], [-1.972, 1.276, -7.23], [-10.436, 2.952, -5.218], [-6.262, 2.952, -5.218], [-2.087, 2.952, -5.218], [-14.611, 2.952, -5.218], [-12.524, 4.428, -5.218], [-8.349, 4.428, -5.218], [-4.174, 4.428, -5.218], [0.0, 4.428, -5.218], [-8.349, 0.0, -3.131], [-4.174, 0.0, -3.131], [0.0, 0.0, -3.131], [-12.524, 0.0, -3.131], [-10.436, 1.476, -3.131], [-6.262, 1.476, -3.131], [-2.087, 1.476, -3.131], [-14.611, 1.476, -3.131], [-6.262, 2.952, -1.044], [-2.087, 2.952, -1.044], [-14.611, 2.952, -1.044], [-10.436, 2.952, -1.044], [-8.349, 4.428, -1.044], [-4.174, 4.428, -1.044], [0.0, 4.428, -1.044], [-12.524, 4.428, -1.044], [-4.174, 0.0, 1.044], [0.0, 0.0, 1.044], [-12.524, 0.0, 1.044], [-8.349, 0.0, 1.044], [-6.262, 1.476, 1.044], [-2.087, 1.476, 1.044], [-14.611, 1.476, 1.044], [-10.436, 1.476, 1.044], [-2.087, 2.952, 3.131], [-14.611, 2.952, 3.131], [-10.436, 2.952, 3.131], [-6.262, 2.952, 3.131], [-4.174, 4.428, 3.131], [0.0, 4.428, 3.131], [-12.524, 4.428, 3.131], [-8.349, 4.428, 3.131], [0.0, 0.0, 5.218], [-12.524, 0.0, 5.218], [-8.349, 0.0, 5.218], [-4.174, 0.0, 5.218], [-2.087, 1.476, 5.218], [-14.611, 1.476, 5.218], [-10.436, 1.476, 5.218], [-6.262, 1.476, 5.218], [-8.355, 4.446, 7.294], [-10.455, 2.993, 7.279], [-12.55, 4.457, 7.305], [-4.17, 4.445, 7.289], [-6.271, 2.979, 7.3], [-14.635, 2.985, 7.294], [-2.067, 2.98, 7.321], [-0.005, 4.492, 7.376], [-10.458, 1.537, 9.35], [-8.387, 5.945, 9.358], [-4.203, 6.0, 9.312], [-12.542, 5.955, 9.38], [-6.302, 1.547, 9.414], [-14.623, 1.587, 9.426], [0.007, 0.086, 9.489], [-2.088, 1.548, 9.467], [-4.258, 4.468, 11.313], [-8.507, 4.51, 11.491], [-12.485, 4.525, 11.522], [-10.476, 2.545, 11.767], [-2.099, 3.039, 11.566], [-6.332, 2.829, 11.699], [-14.559, 2.72, 11.791], [-16.638, 4.625, 11.716], [-10.628, 5.679, 13.092], [-14.055, 5.867, 13.17], [-7.314, 0.052, 13.214], [-3.447, 5.732, 13.322], [-0.81, 5.607, 13.529], [-2.334, 2.7, 14.233], [-5.615, 2.717, 14.332], [-15.538, 2.744, 14.387], [-8.936, 2.701, 14.417], [-12.256, 2.68, 14.436], [-0.588, 1.285, 15.65], [-0.62, 4.18, 15.694], [-3.922, 1.285, 15.743], [-10.584, 4.183, 15.792], [-7.215, 4.166, 15.791], [-13.955, 4.182, 15.788], [-7.224, 1.253, 15.806], [-10.585, 1.221, 15.814], [-13.954, 1.235, 15.817], [-3.907, 4.157, 15.805], [-2.25, 5.684, 16.565], [-15.646, 5.677, 16.569], [-8.899, 5.666, 16.59], [-12.274, 5.666, 16.579], [-5.558, 5.676, 16.602], [-15.637, 2.73, 16.627], [-12.267, 2.72, 16.623], [-8.915, 2.722, 16.633], [-2.24, 2.726, 16.669], [-5.572, 2.726, 16.68], [-2.233, 1.244, 17.492], [-15.623, 4.205, 17.486], [-15.628, 1.247, 17.485], [-2.236, 4.214, 17.499], [-8.918, 4.197, 17.506], [-12.262, 4.197, 17.499], [-8.919, 1.244, 17.509], [-12.261, 1.242, 17.505], [-5.58, 1.243, 17.526], [-5.585, 4.21, 17.529], [-0.585, 5.683, 18.405], [-13.932, 2.733, 18.44], [-10.601, 2.73, 18.46], [-0.568, 2.73, 18.443], [-7.258, 2.732, 18.457], [-3.903, 5.682, 18.432], [-13.953, 5.68, 18.424], [-10.587, 5.678, 18.429], [-7.249, 5.682, 18.44], [-3.918, 2.727, 18.455], [-2.242, 1.252, 19.322], [-15.607, 1.252, 19.314], [-12.267, 1.25, 19.325], [-8.926, 1.252, 19.333], [-5.583, 1.249, 19.34], [-2.246, 4.212, 19.318], [-15.604, 4.208, 19.31], [-12.27, 4.206, 19.322], [-8.923, 4.205, 19.332], [-5.585, 4.21, 19.335], [-2.247, 5.683, 20.228], [-15.608, 5.681, 20.216], [-12.266, 5.68, 20.231], [-8.928, 5.682, 20.238], [-5.586, 5.68, 20.24], [-2.244, 2.729, 20.224], [-15.597, 2.731, 20.22], [-12.262, 2.731, 20.233], [-8.932, 2.73, 20.24], [-5.594, 2.732, 20.241], [-0.573, 4.211, 21.12], [-13.938, 4.209, 21.131], [-10.591, 4.21, 21.145], [-7.262, 4.209, 21.138], [-3.916, 4.21, 21.134], [-0.568, 1.256, 21.112], [-13.935, 1.252, 21.13], [-10.597, 1.252, 21.139], [-7.259, 1.25, 21.143], [-3.922, 1.253, 21.134], [-2.245, 5.688, 22.013], [-15.603, 5.682, 22.014], [-12.262, 5.682, 22.03], [-8.93, 5.685, 22.039], [-5.592, 5.682, 22.028], [-2.244, 2.729, 22.011], [-15.602, 2.731, 22.012], [-12.264, 2.731, 22.027], [-8.927, 2.73, 22.034], [-5.592, 2.734, 22.026], [-2.239, 4.208, 22.916], [-15.598, 4.207, 22.923], [-12.264, 4.209, 22.939], [-8.932, 4.209, 22.947], [-5.6, 4.208, 22.937], [-2.245, 1.257, 22.919], [-15.598, 1.255, 22.92], [-12.259, 1.254, 22.94], [-8.934, 1.255, 22.949], [-5.598, 1.255, 22.934], [-0.566, 2.73, 23.798], [-13.933, 2.729, 23.817], [-10.595, 2.727, 23.841], [-7.265, 2.734, 23.83], [-3.926, 2.733, 23.803], [-0.567, 5.686, 23.801], [-13.932, 5.683, 23.818], [-10.592, 5.685, 23.846], [-7.27, 5.687, 23.83], [-3.924, 5.686, 23.808], [-2.246, 4.21, 24.686], [-15.601, 4.208, 24.713], [-12.266, 4.206, 24.737], [-8.932, 4.21, 24.741], [-5.594, 4.209, 24.727], [-2.249, 1.259, 24.698], [-15.599, 1.257, 24.712], [-12.272, 1.257, 24.739], [-8.933, 1.259, 24.753], [-5.591, 1.259, 24.715], [-2.241, 2.737, 25.598], [-15.596, 2.732, 25.619], [-12.267, 2.73, 25.645], [-8.932, 2.734, 25.664], [-5.593, 2.733, 25.627], [-2.241, 5.684, 25.599], [-15.598, 5.686, 25.617], [-12.267, 5.686, 25.644], [-8.933, 5.687, 25.666], [-5.592, 5.688, 25.628]]}}, {"contact_face": "(0001)", "contact_strains_percent": [4.0, -4.5], "area_angstrom2": 98.6, "formula": "B96In56P59Ta58", "electron_barrier_eV": 0.19, "hole_barrier_eV": 1.15, "interface_energy_J_per_m2": 1.05, "rough_electron_barriers_at_the_semiconductors_upper_and_lower_faces_from_the_field_in_its_middle_eV": [0.08, 0.29], "k_mesh": [4, 2, 1], "largest_force_eV_per_angstrom": 0.052, "relaxation_settled": true, "thickest_mixed_layer_angstrom": 0.0, "contact_atoms": 154, "contact_atoms_over_3.6_angstrom_from_the_semiconductors": 109, "structure_from_the_learned_potential": {"lattice_angstrom": [[0.0, 5.904, 0.0], [-16.698, 0.0, 0.0], [0.796, 1.403, 44.713]], "species": ["B", "B", "B", "B", "B", "B", "B", "B", "B", "B", "B", "B", "B", "B", "B", "B", "B", "B", "B", "B", "B", "B", "B", "B", "Ta", "Ta", "Ta", "Ta", "Ta", "Ta", "Ta", "Ta", "Ta", "Ta", "Ta", "Ta", "P", "P", "P", "P", "P", "P", "In", "In", "In", "In", "In", "In", "In", "In", "P", "P", "P", "P", "P", "P", "In", "In", "P", "In", "P", "In", "In", "In", "In", "P", "P", "P", "In", "P", "In", "In", "In", "In", "P", "P", "P", "P", "In", "In", "In", "In", "P", "P", "P", "P", "In", "In", "In", "In", "P", "P", "P", "P", "In", "In", "In", "In", "P", "P", "P", "P", "In", "In", "In", "In", "P", "P", "P", "P", "In", "In", "In", "In", "P", "P", "P", "P", "P", "P", "In", "In", "In", "In", "P", "P", "In", "In", "P", "P", "P", "In", "P", "In", "P", "P", "In", "In", "In", "In", "P", "P", "In", "In", "P", "P", "P", "P", "P", "In", "In", "Ta", "Ta", "Ta", "Ta", "Ta", "Ta", "Ta", "Ta", "Ta", "Ta", "B", "B", "B", "B", "B", "B", "B", "B", "B", "B", "B", "B", "B", "B", "B", "B", "B", "B", "B", "B", "B", "B", "B", "B", "Ta", "Ta", "Ta", "Ta", "Ta", "Ta", "Ta", "Ta", "Ta", "Ta", "Ta", "Ta", "B", "B", "B", "B", "B", "B", "B", "B", "B", "B", "B", "B", "B", "B", "B", "B", "B", "B", "B", "B", "B", "B", "B", "B", "Ta", "Ta", "Ta", "Ta", "Ta", "Ta", "Ta", "Ta", "Ta", "Ta", "Ta", "Ta", "B", "B", "B", "B", "B", "B", "B", "B", "B", "B", "B", "B", "B", "B", "B", "B", "B", "B", "B", "B", "B", "B", "B", "B", "Ta", "Ta", "Ta", "Ta", "Ta", "Ta", "Ta", "Ta", "Ta", "Ta", "Ta", "Ta"], "cartesian_positions_angstrom": [[-14.636, 1.856, -17.537], [-2.579, 3.332, -17.526], [-13.73, 3.34, -17.536], [-14.643, 4.82, -17.533], [-11.839, 0.384, -17.525], [-13.725, 0.384, -17.53], [-0.705, 3.332, -17.523], [-3.471, 1.859, -17.513], [-0.708, 0.386, -17.521], [-5.354, 1.864, -17.501], [-11.834, 3.346, -17.515], [-10.922, 1.866, -17.512], [-5.35, 4.812, -17.5], [-8.147, 3.346, -17.496], [-10.923, 4.819, -17.504], [-3.479, 4.812, -17.499], [-16.502, 4.817, -17.511], [-8.146, 0.381, -17.486], [-16.507, 1.854, -17.506], [-2.568, 0.383, -17.494], [-6.257, 3.34, -17.476], [-9.054, 1.862, -17.479], [-6.261, 0.382, -17.474], [-9.056, 4.82, -17.471], [-12.777, 1.858, -16.035], [-15.532, 3.344, -15.992], [-7.244, 1.866, -15.945], [-4.429, 0.388, -15.947], [-1.617, 4.787, -15.96], [-12.802, 4.818, -15.945], [-4.378, 3.334, -15.933], [-1.636, 1.87, -15.938], [-9.995, 3.355, -15.909], [-15.571, 0.38, -15.893], [-10.03, 0.386, -15.873], [-7.183, 4.806, -15.858], [-8.221, 0.372, -14.16], [-0.755, 0.353, -14.163], [-14.564, 4.765, -14.116], [-8.207, 3.309, -14.072], [-5.176, 4.883, -14.069], [-11.188, 4.896, -14.079], [-14.29, 2.098, -13.643], [-11.245, 2.164, -13.586], [-5.592, 2.197, -13.543], [-2.374, 3.474, -13.406], [-3.903, 5.601, -11.597], [-0.139, 0.206, -11.561], [-8.255, 0.177, -11.546], [-12.422, 5.612, -11.516], [-2.217, 1.684, -11.45], [-14.539, 1.269, -11.324], [-10.482, 1.403, -11.321], [-5.984, 1.304, -11.254], [-8.316, 4.427, -9.53], [-0.044, 4.445, -9.526], [-14.661, 2.946, -9.396], [-6.193, 2.994, -9.359], [-12.527, 4.322, -9.34], [-10.399, 2.952, -9.324], [-4.133, 4.452, -9.311], [-2.115, 2.946, -9.274], [-8.328, 5.854, -7.351], [-16.682, 5.85, -7.345], [-12.532, 5.92, -7.308], [-14.632, 1.473, -7.311], [-6.283, 1.487, -7.301], [-10.406, 1.44, -7.287], [-4.185, 0.046, -7.266], [-2.052, 1.435, -7.256], [-10.436, 2.952, -5.218], [-6.262, 2.952, -5.218], [-2.087, 2.952, -5.218], [-14.611, 2.952, -5.218], [-12.524, 4.428, -5.218], [-8.349, 4.428, -5.218], [-4.174, 4.428, -5.218], [0.0, 4.428, -5.218], [-8.349, 0.0, -3.131], [-4.174, 0.0, -3.131], [0.0, 0.0, -3.131], [-12.524, 0.0, -3.131], [-10.436, 1.476, -3.131], [-6.262, 1.476, -3.131], [-2.087, 1.476, -3.131], [-14.611, 1.476, -3.131], [-6.262, 2.952, -1.044], [-2.087, 2.952, -1.044], [-14.611, 2.952, -1.044], [-10.436, 2.952, -1.044], [-8.349, 4.428, -1.044], [-4.174, 4.428, -1.044], [0.0, 4.428, -1.044], [-12.524, 4.428, -1.044], [-4.174, 0.0, 1.044], [0.0, 0.0, 1.044], [-12.524, 0.0, 1.044], [-8.349, 0.0, 1.044], [-6.262, 1.476, 1.044], [-2.087, 1.476, 1.044], [-14.611, 1.476, 1.044], [-10.436, 1.476, 1.044], [-2.087, 2.952, 3.131], [-14.611, 2.952, 3.131], [-10.436, 2.952, 3.131], [-6.262, 2.952, 3.131], [-4.174, 4.428, 3.131], [0.0, 4.428, 3.131], [-12.524, 4.428, 3.131], [-8.349, 4.428, 3.131], [0.0, 0.0, 5.218], [-12.524, 0.0, 5.218], [-8.349, 0.0, 5.218], [-4.174, 0.0, 5.218], [-2.087, 1.476, 5.218], [-14.611, 1.476, 5.218], [-10.436, 1.476, 5.218], [-6.262, 1.476, 5.218], [-12.497, 4.373, 7.226], [-0.04, 4.388, 7.252], [-14.628, 2.973, 7.262], [-10.358, 2.976, 7.279], [-2.158, 2.946, 7.304], [-6.274, 2.903, 7.356], [-4.22, 4.439, 7.369], [-8.307, 4.468, 7.376], [-12.459, 0.083, 9.152], [-0.046, 0.02, 9.259], [-14.613, 1.413, 9.297], [-10.4, 1.515, 9.383], [-2.14, 1.432, 9.391], [-4.207, 5.846, 9.53], [-6.279, 1.458, 9.52], [-8.374, 5.871, 9.551], [-12.484, 4.502, 11.16], [-0.015, 4.271, 11.18], [-14.509, 2.99, 11.246], [-2.158, 2.861, 11.481], [-10.476, 2.928, 11.5], [-6.291, 3.081, 11.519], [-4.116, 4.475, 11.732], [-8.46, 4.473, 11.739], [-13.102, 5.6, 13.336], [-16.496, 5.265, 13.417], [-5.302, 1.746, 13.788], [-7.505, 1.705, 13.789], [-10.923, 1.815, 13.847], [-14.052, 3.059, 13.863], [-1.797, 1.845, 13.87], [-8.912, 4.742, 14.458], [-3.856, 4.75, 14.463], [-11.973, 3.282, 15.608], [-3.66, 1.787, 15.689], [-9.148, 1.78, 15.686], [-6.398, 0.275, 15.701], [-6.407, 3.274, 15.708], [-14.757, 4.736, 15.702], [-0.932, 3.295, 15.717], [-0.929, 0.312, 15.739], [-11.859, 0.305, 15.735], [-14.764, 1.743, 15.736], [-10.073, 3.299, 17.189], [-2.751, 3.302, 17.218], [-8.261, 3.293, 17.209], [-4.561, 3.29, 17.218], [-4.561, 0.279, 17.223], [-8.253, 0.277, 17.218], [-2.753, 0.284, 17.228], [-10.067, 0.279, 17.219], [-12.878, 1.789, 17.222], [-15.721, 3.26, 17.236], [-16.648, 1.79, 17.247], [-11.002, 4.728, 17.249], [-13.805, 3.258, 17.249], [-12.894, 4.733, 17.252], [-13.784, 0.3, 17.256], [-10.987, 1.804, 17.268], [-15.742, 0.3, 17.27], [-16.627, 4.738, 17.276], [-5.478, 4.734, 17.288], [-7.335, 4.734, 17.286], [-1.824, 4.744, 17.287], [-7.334, 1.784, 17.285], [-5.485, 1.784, 17.288], [-1.839, 1.796, 17.299], [-14.759, 4.733, 18.891], [-14.759, 1.782, 18.878], [-0.862, 0.313, 18.914], [-3.646, 4.739, 18.934], [-0.855, 3.263, 18.91], [-3.647, 1.788, 18.908], [-6.41, 0.308, 18.928], [-9.18, 4.736, 18.923], [-6.41, 3.259, 18.926], [-9.177, 1.788, 18.897], [-11.957, 0.312, 18.892], [-11.967, 3.262, 18.893], [-15.693, 3.261, 20.556], [-15.693, 0.311, 20.556], [-1.782, 4.739, 20.572], [-4.569, 3.259, 20.58], [-1.783, 1.788, 20.571], [-4.568, 0.316, 20.581], [-7.342, 4.738, 20.584], [-10.124, 3.258, 20.566], [-7.343, 1.786, 20.584], [-10.122, 0.316, 20.567], [-12.906, 4.74, 20.556], [-12.908, 1.785, 20.554], [-13.824, 3.26, 20.554], [-13.824, 0.311, 20.552], [-16.61, 4.738, 20.564], [-2.7, 3.259, 20.572], [-16.608, 1.786, 20.563], [-2.701, 0.316, 20.574], [-5.485, 4.738, 20.588], [-8.259, 3.258, 20.576], [-5.484, 1.787, 20.588], [-8.259, 0.315, 20.576], [-11.042, 4.74, 20.562], [-11.041, 1.786, 20.562], [-14.759, 4.738, 22.217], [-14.759, 1.786, 22.224], [-0.847, 0.311, 22.225], [-3.631, 4.738, 22.229], [-0.847, 3.262, 22.226], [-3.631, 1.787, 22.234], [-6.413, 0.311, 22.245], [-9.193, 4.739, 22.228], [-6.413, 3.262, 22.243], [-9.193, 1.788, 22.237], [-11.975, 0.311, 22.223], [-11.975, 3.263, 22.216], [-15.696, 3.264, 23.881], [-15.697, 0.31, 23.881], [-1.779, 4.739, 23.892], [-4.561, 3.263, 23.905], [-1.78, 1.787, 23.892], [-4.561, 0.312, 23.903], [-7.341, 4.74, 23.91], [-10.125, 3.266, 23.898], [-7.341, 1.789, 23.91], [-10.125, 0.312, 23.897], [-12.91, 4.74, 23.882], [-12.91, 1.788, 23.883], [-13.829, 3.265, 23.884], [-13.83, 0.31, 23.884], [-16.615, 4.739, 23.887], [-2.697, 3.263, 23.897], [-16.614, 1.786, 23.885], [-2.696, 0.311, 23.896], [-5.479, 4.738, 23.907], [-8.26, 3.265, 23.903], [-5.477, 1.789, 23.908], [-8.26, 0.312, 23.903], [-11.044, 4.74, 23.888], [-11.044, 1.789, 23.889], [-14.77, 4.739, 25.55], [-14.773, 1.788, 25.549], [-0.846, 0.312, 25.558], [-3.625, 4.74, 25.565], [-0.845, 3.26, 25.558], [-3.623, 1.786, 25.572], [-6.402, 0.313, 25.584], [-9.191, 4.744, 25.573], [-6.407, 3.264, 25.586], [-9.191, 1.789, 25.571], [-11.982, 0.312, 25.555], [-11.98, 3.265, 25.541]]}, "structure_relaxed_in_r2scan": {"lattice_angstrom": [[0.0, 5.904, 0.0], [-16.698, 0.0, 0.0], [0.799, 1.413, 44.735]], "species": ["B", "B", "B", "B", "B", "B", "B", "B", "B", "B", "B", "B", "B", "B", "B", "B", "B", "B", "B", "B", "B", "B", "B", "B", "Ta", "Ta", "Ta", "Ta", "Ta", "Ta", "Ta", "Ta", "Ta", "Ta", "Ta", "Ta", "P", "P", "P", "P", "P", "P", "In", "In", "In", "In", "In", "In", "In", "In", "P", "P", "P", "P", "P", "P", "In", "In", "P", "In", "P", "In", "In", "In", "In", "P", "P", "P", "In", "P", "In", "In", "In", "In", "P", "P", "P", "P", "In", "In", "In", "In", "P", "P", "P", "P", "In", "In", "In", "In", "P", "P", "P", "P", "In", "In", "In", "In", "P", "P", "P", "P", "In", "In", "In", "In", "P", "P", "P", "P", "In", "In", "In", "In", "P", "P", "P", "P", "P", "P", "In", "In", "In", "In", "P", "P", "In", "In", "P", "P", "P", "In", "P", "In", "P", "P", "In", "In", "In", "In", "P", "P", "In", "In", "P", "P", "P", "P", "P", "In", "In", "Ta", "Ta", "Ta", "Ta", "Ta", "Ta", "Ta", "Ta", "Ta", "Ta", "B", "B", "B", "B", "B", "B", "B", "B", "B", "B", "B", "B", "B", "B", "B", "B", "B", "B", "B", "B", "B", "B", "B", "B", "Ta", "Ta", "Ta", "Ta", "Ta", "Ta", "Ta", "Ta", "Ta", "Ta", "Ta", "Ta", "B", "B", "B", "B", "B", "B", "B", "B", "B", "B", "B", "B", "B", "B", "B", "B", "B", "B", "B", "B", "B", "B", "B", "B", "Ta", "Ta", "Ta", "Ta", "Ta", "Ta", "Ta", "Ta", "Ta", "Ta", "Ta", "Ta", "B", "B", "B", "B", "B", "B", "B", "B", "B", "B", "B", "B", "B", "B", "B", "B", "B", "B", "B", "B", "B", "B", "B", "B", "Ta", "Ta", "Ta", "Ta", "Ta", "Ta", "Ta", "Ta", "Ta", "Ta", "Ta", "Ta"], "cartesian_positions_angstrom": [[-14.63, 1.843, -17.523], [-2.594, 3.322, -17.514], [-13.726, 3.325, -17.53], [-14.648, 4.803, -17.545], [-11.838, 0.372, -17.512], [-13.718, 0.369, -17.521], [-0.706, 3.322, -17.53], [-3.466, 1.848, -17.512], [-0.707, 0.374, -17.529], [-5.363, 1.852, -17.513], [-11.842, 3.333, -17.506], [-10.922, 1.853, -17.486], [-5.356, 4.8, -17.524], [-8.142, 3.331, -17.505], [-10.917, 4.806, -17.503], [-3.482, 4.802, -17.499], [-16.52, 4.805, -17.513], [-8.141, 0.372, -17.506], [-16.519, 1.844, -17.515], [-2.587, 0.369, -17.49], [-6.263, 3.326, -17.467], [-9.05, 1.852, -17.492], [-6.258, 0.374, -17.461], [-9.043, 4.809, -17.481], [-12.784, 1.844, -16.008], [-15.542, 3.344, -15.976], [-7.277, 1.855, -15.923], [-4.437, 0.37, -15.943], [-1.607, 4.79, -15.944], [-12.804, 4.804, -15.954], [-4.405, 3.323, -15.936], [-1.604, 1.853, -15.94], [-9.987, 3.352, -15.894], [-15.572, 0.355, -15.898], [-10.006, 0.357, -15.866], [-7.207, 4.796, -15.86], [-8.214, 0.336, -14.147], [-0.74, 0.355, -14.144], [-14.562, 4.748, -14.102], [-8.197, 3.326, -14.059], [-5.122, 4.878, -14.026], [-11.234, 4.922, -14.054], [-14.332, 2.059, -13.639], [-11.222, 2.142, -13.595], [-5.554, 2.128, -13.572], [-2.297, 3.386, -13.428], [-3.865, 5.554, -11.606], [-0.189, 0.228, -11.545], [-8.252, 0.221, -11.548], [-12.426, 5.666, -11.477], [-2.252, 1.713, -11.438], [-14.568, 1.255, -11.316], [-10.499, 1.433, -11.315], [-5.96, 1.296, -11.268], [-8.319, 4.45, -9.533], [-0.062, 4.448, -9.525], [-14.672, 2.95, -9.413], [-6.2, 2.996, -9.399], [-12.541, 4.334, -9.336], [-10.405, 2.98, -9.321], [-4.15, 4.464, -9.29], [-2.14, 2.964, -9.26], [-8.323, 5.861, -7.358], [-16.686, 5.854, -7.354], [-12.536, 5.935, -7.316], [-14.639, 1.484, -7.311], [-6.293, 1.509, -7.307], [-10.407, 1.45, -7.287], [-4.201, 0.062, -7.266], [-2.059, 1.439, -7.251], [-10.436, 2.952, -5.218], [-6.262, 2.952, -5.218], [-2.087, 2.952, -5.218], [-14.611, 2.952, -5.218], [-12.524, 4.428, -5.218], [-8.349, 4.428, -5.218], [-4.174, 4.428, -5.218], [0.0, 4.428, -5.218], [-8.349, 0.0, -3.131], [-4.174, 0.0, -3.131], [0.0, 0.0, -3.131], [-12.524, 0.0, -3.131], [-10.436, 1.476, -3.131], [-6.262, 1.476, -3.131], [-2.087, 1.476, -3.131], [-14.611, 1.476, -3.131], [-6.262, 2.952, -1.044], [-2.087, 2.952, -1.044], [-14.611, 2.952, -1.044], [-10.436, 2.952, -1.044], [-8.349, 4.428, -1.044], [-4.174, 4.428, -1.044], [0.0, 4.428, -1.044], [-12.524, 4.428, -1.044], [-4.174, 0.0, 1.044], [0.0, 0.0, 1.044], [-12.524, 0.0, 1.044], [-8.349, 0.0, 1.044], [-6.262, 1.476, 1.044], [-2.087, 1.476, 1.044], [-14.611, 1.476, 1.044], [-10.436, 1.476, 1.044], [-2.087, 2.952, 3.131], [-14.611, 2.952, 3.131], [-10.436, 2.952, 3.131], [-6.262, 2.952, 3.131], [-4.174, 4.428, 3.131], [0.0, 4.428, 3.131], [-12.524, 4.428, 3.131], [-8.349, 4.428, 3.131], [0.0, 0.0, 5.218], [-12.524, 0.0, 5.218], [-8.349, 0.0, 5.218], [-4.174, 0.0, 5.218], [-2.087, 1.476, 5.218], [-14.611, 1.476, 5.218], [-10.436, 1.476, 5.218], [-6.262, 1.476, 5.218], [-12.501, 4.382, 7.231], [-0.029, 4.399, 7.26], [-14.625, 2.965, 7.283], [-10.356, 2.986, 7.278], [-2.147, 2.952, 7.306], [-6.269, 2.907, 7.356], [-4.213, 4.44, 7.364], [-8.304, 4.476, 7.37], [-12.456, 0.088, 9.167], [-0.026, 0.015, 9.288], [-14.602, 1.425, 9.332], [-10.399, 1.524, 9.365], [-2.126, 1.425, 9.367], [-4.19, 5.844, 9.536], [-6.268, 1.455, 9.501], [-8.374, 5.883, 9.553], [-12.463, 4.538, 11.189], [-0.019, 4.265, 11.2], [-14.493, 3.043, 11.27], [-2.157, 2.832, 11.474], [-10.459, 2.933, 11.492], [-6.269, 3.048, 11.52], [-4.11, 4.456, 11.713], [-8.432, 4.463, 11.704], [-13.104, 5.61, 13.361], [-16.557, 5.21, 13.451], [-5.278, 1.744, 13.773], [-7.516, 1.736, 13.771], [-10.848, 1.831, 13.849], [-13.985, 3.044, 13.87], [-1.818, 1.843, 13.858], [-8.896, 4.79, 14.354], [-3.841, 4.77, 14.398], [-11.934, 3.253, 15.616], [-3.683, 1.789, 15.691], [-9.123, 1.784, 15.694], [-6.401, 0.282, 15.699], [-6.407, 3.277, 15.7], [-14.752, 4.73, 15.698], [-0.986, 3.291, 15.714], [-0.995, 0.319, 15.733], [-11.816, 0.311, 15.72], [-14.758, 1.751, 15.758], [-10.067, 3.281, 17.19], [-2.76, 3.289, 17.215], [-8.249, 3.284, 17.224], [-4.575, 3.279, 17.23], [-4.577, 0.298, 17.234], [-8.24, 0.296, 17.232], [-2.765, 0.301, 17.226], [-10.06, 0.291, 17.211], [-12.892, 1.786, 17.217], [-15.736, 3.258, 17.224], [-16.654, 1.79, 17.234], [-10.978, 4.728, 17.215], [-13.795, 3.255, 17.253], [-12.897, 4.732, 17.229], [-13.767, 0.301, 17.243], [-10.986, 1.799, 17.271], [-15.778, 0.3, 17.257], [-16.627, 4.74, 17.257], [-5.479, 4.737, 17.282], [-7.338, 4.736, 17.28], [-1.859, 4.745, 17.27], [-7.318, 1.787, 17.305], [-5.499, 1.788, 17.305], [-1.848, 1.8, 17.312], [-14.773, 4.737, 18.917], [-14.767, 1.78, 18.88], [-0.861, 0.316, 18.937], [-3.649, 4.738, 18.93], [-0.846, 3.267, 18.921], [-3.642, 1.794, 18.94], [-6.413, 0.316, 18.957], [-9.181, 4.735, 18.923], [-6.413, 3.257, 18.955], [-9.185, 1.792, 18.932], [-11.964, 0.307, 18.901], [-11.976, 3.257, 18.906], [-15.688, 3.26, 20.553], [-15.688, 0.311, 20.56], [-1.777, 4.74, 20.581], [-4.566, 3.262, 20.584], [-1.782, 1.789, 20.574], [-4.565, 0.315, 20.581], [-7.338, 4.741, 20.604], [-10.124, 3.26, 20.567], [-7.332, 1.788, 20.594], [-10.12, 0.315, 20.566], [-12.91, 4.737, 20.552], [-12.899, 1.785, 20.542], [-13.827, 3.259, 20.553], [-13.829, 0.312, 20.551], [-16.611, 4.739, 20.573], [-2.711, 3.263, 20.568], [-16.62, 1.787, 20.564], [-2.708, 0.315, 20.563], [-5.498, 4.74, 20.606], [-8.267, 3.261, 20.576], [-5.498, 1.787, 20.589], [-8.266, 0.313, 20.574], [-11.049, 4.739, 20.566], [-11.048, 1.784, 20.555], [-14.759, 4.737, 22.222], [-14.759, 1.786, 22.221], [-0.84, 0.314, 22.242], [-3.626, 4.738, 22.23], [-0.843, 3.263, 22.23], [-3.628, 1.788, 22.239], [-6.417, 0.313, 22.278], [-9.195, 4.742, 22.23], [-6.416, 3.262, 22.265], [-9.185, 1.79, 22.241], [-11.989, 0.312, 22.229], [-11.986, 3.26, 22.209], [-15.683, 3.261, 23.889], [-15.681, 0.308, 23.889], [-1.772, 4.738, 23.897], [-4.552, 3.264, 23.91], [-1.777, 1.788, 23.904], [-4.556, 0.313, 23.904], [-7.338, 4.74, 23.931], [-10.118, 3.265, 23.905], [-7.346, 1.789, 23.93], [-10.117, 0.309, 23.9], [-12.898, 4.738, 23.892], [-12.904, 1.786, 23.893], [-13.837, 3.263, 23.892], [-13.84, 0.308, 23.889], [-16.616, 4.736, 23.898], [-2.703, 3.262, 23.897], [-16.616, 1.787, 23.905], [-2.706, 0.311, 23.891], [-5.48, 4.739, 23.93], [-8.274, 3.267, 23.915], [-5.487, 1.788, 23.924], [-8.278, 0.31, 23.913], [-11.055, 4.74, 23.894], [-11.053, 1.788, 23.888], [-14.774, 4.736, 25.546], [-14.774, 1.787, 25.541], [-0.847, 0.312, 25.558], [-3.628, 4.739, 25.543], [-0.858, 3.262, 25.546], [-3.617, 1.785, 25.557], [-6.401, 0.315, 25.573], [-9.188, 4.741, 25.578], [-6.399, 3.264, 25.567], [-9.198, 1.789, 25.575], [-11.992, 0.31, 25.541], [-11.972, 3.26, 25.535]]}}, {"contact_face": "(10-10)", "contact_strains_percent": [4.0, 3.1], "area_angstrom2": 98.6, "formula": "B90In54P54Ta54", "electron_barrier_eV": 0.5, "hole_barrier_eV": 0.84, "interface_energy_J_per_m2": 1.41, "k_mesh": [4, 4, 1], "largest_force_eV_per_angstrom": 0.065, "relaxation_settled": true, "thickest_mixed_layer_angstrom": 0.0, "contact_atoms": 144, "contact_atoms_over_3.6_angstrom_from_the_semiconductors": 94, "structure_from_the_learned_potential": {"lattice_angstrom": [[8.349, 5.904, 0.0], [-8.349, 5.904, 0.0], [-3.074, -1.666, 42.75]], "species": ["Ta", "Ta", "Ta", "Ta", "Ta", "Ta", "Ta", "Ta", "Ta", "B", "B", "B", "B", "B", "B", "B", "B", "B", "B", "B", "B", "B", "B", "B", "B", "B", "B", "Ta", "Ta", "Ta", "Ta", "Ta", "Ta", "Ta", "Ta", "Ta", "P", "P", "P", "P", "P", "In", "In", "In", "In", "In", "P", "In", "In", "P", "In", "P", "In", "P", "P", "P", "In", "In", "In", "In", "P", "P", "In", "In", "In", "In", "P", "P", "P", "P", "In", "In", "In", "In", "P", "P", "P", "P", "In", "In", "In", "In", "P", "P", "P", "P", "In", "In", "In", "In", "P", "P", "P", "P", "In", "In", "In", "In", "P", "P", "P", "P", "In", "In", "In", "In", "P", "P", "P", "P", "P", "P", "In", "In", "In", "P", "In", "P", "P", "In", "In", "P", "In", "P", "P", "In", "P", "In", "P", "In", "In", "P", "In", "P", "In", "In", "In", "P", "In", "In", "P", "P", "P", "P", "Ta", "Ta", "Ta", "Ta", "Ta", "Ta", "Ta", "Ta", "Ta", "B", "B", "B", "B", "B", "B", "B", "B", "B", "B", "B", "B", "B", "B", "B", "B", "B", "B", "Ta", "Ta", "Ta", "Ta", "Ta", "Ta", "Ta", "Ta", "Ta", "B", "B", "B", "B", "B", "B", "B", "B", "B", "B", "B", "B", "B", "B", "B", "B", "B", "B", "Ta", "Ta", "Ta", "Ta", "Ta", "Ta", "Ta", "Ta", "Ta", "B", "B", "B", "B", "B", "B", "B", "B", "B", "B", "B", "B", "B", "B", "B", "B", "B", "B", "Ta", "Ta", "Ta", "Ta", "Ta", "Ta", "Ta", "Ta", "Ta", "B", "B", "B", "B", "B", "B", "B", "B", "B", "B", "B", "B", "B", "B", "B", "B", "B", "B"], "cartesian_positions_angstrom": [[-6.76, 6.08, -16.372], [-1.182, 10.016, -16.364], [3.451, 9.368, -16.362], [-3.959, 8.058, -16.364], [2.53, 4.774, -16.353], [-0.267, 2.802, -16.35], [5.312, 6.747, -16.346], [0.674, 7.402, -16.336], [-2.114, 5.434, -16.335], [2.073, 2.466, -15.497], [4.837, 4.447, -15.481], [-4.444, 5.776, -15.474], [1.12, 9.707, -15.47], [0.216, 5.102, -15.465], [-1.656, 7.73, -15.467], [2.986, 7.062, -15.462], [-2.567, 3.121, -15.459], [7.618, 6.413, -15.45], [1.149, 3.771, -14.625], [-2.581, 9.044, -14.63], [-3.509, 4.448, -14.622], [2.056, 8.397, -14.62], [-0.71, 6.418, -14.587], [3.922, 5.747, -14.546], [0.196, 11.002, -14.544], [-5.368, 7.083, -14.535], [-1.649, 1.815, -14.498], [0.691, 1.489, -13.864], [3.471, 3.446, -13.86], [6.233, 5.377, -13.847], [-5.821, 4.802, -13.831], [4.351, 8.071, -13.83], [-0.278, 8.713, -13.813], [-1.163, 4.127, -13.812], [-3.068, 6.774, -13.801], [1.622, 6.059, -13.774], [1.174, 3.666, -12.612], [-3.482, 4.437, -12.612], [2.046, 8.457, -12.597], [-0.786, 6.43, -12.568], [-2.611, 9.04, -12.507], [-1.674, 1.659, -11.858], [0.291, 11.201, -11.806], [4.06, 5.713, -11.766], [-5.193, 6.596, -11.362], [1.217, 6.259, -10.692], [-4.289, 4.527, -9.532], [-2.164, 8.952, -9.522], [-2.12, 3.094, -9.485], [0.02, 10.289, -9.429], [2.199, 2.768, -9.437], [4.113, 4.531, -9.414], [2.101, 8.764, -9.383], [0.147, 4.365, -9.302], [-2.103, 7.396, -7.426], [-2.078, 1.549, -7.371], [-4.168, 5.835, -7.344], [8.333, 5.929, -7.324], [-0.004, 5.904, -7.273], [4.204, 5.95, -7.274], [-6.235, 7.329, -7.258], [2.095, 7.366, -7.234], [-2.087, 8.855, -5.218], [2.087, 2.952, -5.218], [2.087, 8.855, -5.218], [-2.087, 2.952, -5.218], [-4.174, 4.428, -5.218], [0.0, 10.331, -5.218], [0.0, 4.428, -5.218], [4.174, 4.428, -5.218], [0.0, 0.0, -3.131], [4.174, 5.904, -3.131], [-4.174, 5.904, -3.131], [0.0, 5.904, -3.131], [-2.087, 7.38, -3.131], [-6.262, 7.38, -3.131], [2.087, 7.38, -3.131], [6.262, 7.38, -3.131], [2.087, 2.952, -1.044], [-2.087, 2.952, -1.044], [-2.087, 8.855, -1.044], [2.087, 8.855, -1.044], [0.0, 10.331, -1.044], [4.174, 4.428, -1.044], [-4.174, 4.428, -1.044], [0.0, 4.428, -1.044], [4.174, 5.904, 1.044], [0.0, 5.904, 1.044], [-8.349, 5.904, 1.044], [-4.174, 5.904, 1.044], [-6.262, 7.38, 1.044], [6.262, 7.38, 1.044], [-2.087, 7.38, 1.044], [2.087, 7.38, 1.044], [-2.087, 2.952, 3.131], [2.087, 8.855, 3.131], [2.087, 2.952, 3.131], [-2.087, 8.855, 3.131], [4.174, 4.428, 3.131], [0.0, 4.428, 3.131], [0.0, 10.331, 3.131], [-4.174, 4.428, 3.131], [0.0, 5.904, 5.218], [-4.174, 5.904, 5.218], [4.174, 5.904, 5.218], [0.0, 0.0, 5.218], [6.262, 7.38, 5.218], [2.087, 7.38, 5.218], [-6.262, 7.38, 5.218], [-2.087, 7.38, 5.218], [0.005, 10.335, 7.296], [-4.19, 4.418, 7.292], [-2.086, 2.966, 7.298], [2.071, 8.845, 7.306], [-2.092, 8.866, 7.3], [4.166, 4.429, 7.306], [2.084, 2.949, 7.318], [-0.0, 4.44, 7.331], [6.265, 7.373, 9.352], [-4.176, 5.907, 9.362], [0.004, 11.808, 9.385], [2.059, 7.365, 9.384], [4.174, 5.899, 9.41], [-2.105, 7.38, 9.384], [-6.252, 7.396, 9.442], [-0.032, 5.894, 9.456], [-4.131, 4.332, 11.376], [2.234, 3.141, 11.417], [-0.041, 10.365, 11.463], [-2.17, 8.933, 11.408], [2.067, 8.829, 11.49], [-0.04, 4.378, 11.55], [-2.087, 2.718, 11.617], [4.232, 4.668, 11.62], [7.036, 6.063, 13.198], [-4.231, 5.647, 13.547], [2.639, 7.191, 13.802], [-5.703, 7.749, 13.805], [-1.908, 7.721, 13.927], [0.077, 5.383, 13.95], [0.465, 1.922, 13.987], [-2.821, 3.311, 14.731], [0.868, 9.972, 14.732], [4.482, 4.743, 14.723], [-7.024, 6.427, 15.889], [-1.496, 10.346, 15.887], [-4.337, 8.396, 15.894], [5.018, 7.012, 15.932], [-2.43, 5.652, 15.932], [-0.509, 3.091, 15.946], [0.377, 7.733, 15.961], [-5.164, 3.763, 15.961], [2.254, 5.109, 15.976], [-1.966, 8.029, 16.588], [2.696, 7.387, 16.639], [-0.097, 5.404, 16.662], [-4.725, 6.056, 16.659], [-1.018, 0.795, 16.668], [1.787, 2.826, 16.702], [0.845, 10.01, 16.738], [-2.851, 3.409, 16.753], [4.541, 4.74, 16.76], [-1.034, 6.716, 17.548], [-2.862, 9.325, 17.567], [-5.65, 7.383, 17.576], [-0.099, 11.318, 17.579], [0.843, 4.109, 17.592], [-3.801, 4.745, 17.596], [-1.929, 2.099, 17.599], [3.615, 6.081, 17.599], [1.776, 8.684, 17.598], [-3.332, 7.053, 18.447], [-0.564, 9.01, 18.461], [-6.11, 5.085, 18.47], [5.934, 5.714, 18.474], [0.404, 1.799, 18.475], [4.098, 8.352, 18.476], [1.299, 6.394, 18.481], [-1.467, 4.416, 18.492], [3.174, 3.762, 18.495], [-2.867, 9.332, 19.352], [-5.646, 7.375, 19.356], [-0.091, 11.308, 19.355], [3.617, 6.067, 19.368], [0.842, 4.098, 19.367], [-1.937, 2.114, 19.366], [1.768, 8.688, 19.362], [-1.022, 6.717, 19.344], [-3.795, 4.747, 19.363], [4.552, 4.748, 20.241], [1.772, 2.782, 20.243], [-1.011, 0.81, 20.239], [2.691, 7.377, 20.242], [-0.087, 5.41, 20.238], [-2.867, 3.433, 20.242], [0.835, 9.998, 20.234], [-1.947, 8.025, 20.232], [-4.717, 6.065, 20.234], [2.233, 5.081, 21.122], [-0.54, 3.115, 21.12], [5.011, 7.041, 21.12], [0.368, 7.7, 21.112], [-2.398, 5.736, 21.114], [-5.185, 3.772, 21.116], [-1.486, 10.318, 21.117], [-4.254, 8.358, 21.116], [-7.032, 6.395, 21.116], [4.548, 4.748, 21.999], [1.772, 2.783, 22.001], [-1.014, 0.81, 21.997], [2.691, 7.377, 21.999], [-0.087, 5.407, 21.999], [-2.868, 3.435, 22.001], [0.838, 9.998, 21.996], [-1.944, 8.026, 21.995], [-4.72, 6.06, 21.996], [3.619, 6.064, 22.872], [0.843, 4.096, 22.873], [-1.942, 2.124, 22.87], [1.765, 8.687, 22.868], [-1.016, 6.716, 22.87], [-3.794, 4.748, 22.871], [-0.088, 11.308, 22.866], [-2.872, 9.339, 22.87], [-5.648, 7.372, 22.869], [1.306, 6.392, 23.749], [-1.472, 4.424, 23.75], [4.086, 8.356, 23.749], [-0.554, 9.01, 23.744], [-3.328, 7.045, 23.746], [-6.108, 5.08, 23.745], [5.934, 5.727, 23.745], [3.167, 3.77, 23.748], [0.386, 1.803, 23.743], [3.619, 6.061, 24.632], [0.844, 4.097, 24.633], [-1.944, 2.123, 24.63], [1.769, 8.689, 24.631], [-1.017, 6.715, 24.63], [-3.794, 4.747, 24.634], [-0.088, 11.308, 24.622], [-2.872, 9.34, 24.628], [-5.649, 7.372, 24.627], [2.697, 7.371, 25.515], [-0.088, 5.404, 25.514], [-2.868, 3.436, 25.515], [0.839, 10.002, 25.506], [-1.946, 8.029, 25.506], [-4.722, 6.058, 25.512], [-1.013, 0.81, 25.495], [4.546, 4.75, 25.513], [1.769, 2.784, 25.5]]}, "structure_relaxed_in_r2scan": {"lattice_angstrom": [[8.349, 5.904, 0.0], [-8.349, 5.904, 0.0], [-3.051, -1.659, 42.728]], "species": ["Ta", "Ta", "Ta", "Ta", "Ta", "Ta", "Ta", "Ta", "Ta", "B", "B", "B", "B", "B", "B", "B", "B", "B", "B", "B", "B", "B", "B", "B", "B", "B", "B", "Ta", "Ta", "Ta", "Ta", "Ta", "Ta", "Ta", "Ta", "Ta", "P", "P", "P", "P", "P", "In", "In", "In", "In", "In", "P", "In", "In", "P", "In", "P", "In", "P", "P", "P", "In", "In", "In", "In", "P", "P", "In", "In", "In", "In", "P", "P", "P", "P", "In", "In", "In", "In", "P", "P", "P", "P", "In", "In", "In", "In", "P", "P", "P", "P", "In", "In", "In", "In", "P", "P", "P", "P", "In", "In", "In", "In", "P", "P", "P", "P", "In", "In", "In", "In", "P", "P", "P", "P", "P", "P", "In", "In", "In", "P", "In", "P", "P", "In", "In", "P", "In", "P", "P", "In", "P", "In", "P", "In", "In", "P", "In", "P", "In", "In", "In", "P", "In", "In", "P", "P", "P", "P", "Ta", "Ta", "Ta", "Ta", "Ta", "Ta", "Ta", "Ta", "Ta", "B", "B", "B", "B", "B", "B", "B", "B", "B", "B", "B", "B", "B", "B", "B", "B", "B", "B", "Ta", "Ta", "Ta", "Ta", "Ta", "Ta", "Ta", "Ta", "Ta", "B", "B", "B", "B", "B", "B", "B", "B", "B", "B", "B", "B", "B", "B", "B", "B", "B", "B", "Ta", "Ta", "Ta", "Ta", "Ta", "Ta", "Ta", "Ta", "Ta", "B", "B", "B", "B", "B", "B", "B", "B", "B", "B", "B", "B", "B", "B", "B", "B", "B", "B", "Ta", "Ta", "Ta", "Ta", "Ta", "Ta", "Ta", "Ta", "Ta", "B", "B", "B", "B", "B", "B", "B", "B", "B", "B", "B", "B", "B", "B", "B", "B", "B", "B"], "cartesian_positions_angstrom": [[-6.783, 6.073, -16.35], [-1.198, 9.996, -16.362], [3.43, 9.345, -16.368], [-3.999, 8.057, -16.351], [2.511, 4.763, -16.344], [-0.299, 2.806, -16.351], [5.282, 6.73, -16.32], [0.645, 7.382, -16.332], [-2.137, 5.441, -16.32], [2.049, 2.458, -15.478], [4.818, 4.443, -15.47], [-4.463, 5.77, -15.442], [1.091, 9.699, -15.45], [0.191, 5.09, -15.442], [-1.673, 7.715, -15.447], [2.965, 7.041, -15.425], [-2.583, 3.108, -15.429], [7.599, 6.401, -15.437], [1.133, 3.753, -14.614], [-2.604, 9.038, -14.616], [-3.556, 4.424, -14.596], [2.047, 8.407, -14.601], [-0.731, 6.41, -14.559], [3.908, 5.722, -14.533], [0.157, 10.989, -14.538], [-5.395, 7.08, -14.512], [-1.663, 1.808, -14.508], [0.665, 1.486, -13.853], [3.458, 3.434, -13.832], [6.224, 5.349, -13.824], [-5.864, 4.798, -13.817], [4.306, 8.061, -13.776], [-0.321, 8.697, -13.785], [-1.173, 4.131, -13.77], [-3.084, 6.767, -13.755], [1.585, 6.055, -13.728], [1.167, 3.665, -12.587], [-3.506, 4.422, -12.565], [1.98, 8.452, -12.546], [-0.803, 6.421, -12.5], [-2.634, 9.024, -12.456], [-1.717, 1.637, -11.805], [0.321, 11.291, -11.742], [4.035, 5.815, -11.72], [-5.142, 6.546, -11.251], [1.224, 6.266, -10.678], [-4.252, 4.5, -9.528], [-2.141, 8.928, -9.574], [-2.071, 3.109, -9.454], [0.036, 10.286, -9.439], [2.226, 2.778, -9.454], [4.143, 4.54, -9.449], [2.114, 8.759, -9.404], [0.165, 4.374, -9.306], [-2.093, 7.402, -7.427], [-2.069, 1.544, -7.366], [-4.155, 5.844, -7.34], [8.349, 5.928, -7.332], [0.01, 5.91, -7.271], [4.209, 5.946, -7.291], [-6.224, 7.341, -7.269], [2.104, 7.376, -7.24], [-2.087, 8.855, -5.218], [2.087, 2.952, -5.218], [2.087, 8.855, -5.218], [-2.087, 2.952, -5.218], [-4.174, 4.428, -5.218], [0.0, 10.331, -5.218], [0.0, 4.428, -5.218], [4.174, 4.428, -5.218], [0.0, 0.0, -3.131], [4.174, 5.904, -3.131], [-4.174, 5.904, -3.131], [0.0, 5.904, -3.131], [-2.087, 7.38, -3.131], [-6.262, 7.38, -3.131], [2.087, 7.38, -3.131], [6.262, 7.38, -3.131], [2.087, 2.952, -1.044], [-2.087, 2.952, -1.044], [-2.087, 8.855, -1.044], [2.087, 8.855, -1.044], [0.0, 10.331, -1.044], [4.174, 4.428, -1.044], [-4.174, 4.428, -1.044], [0.0, 4.428, -1.044], [4.174, 5.904, 1.044], [0.0, 5.904, 1.044], [-8.349, 5.904, 1.044], [-4.174, 5.904, 1.044], [-6.262, 7.38, 1.044], [6.262, 7.38, 1.044], [-2.087, 7.38, 1.044], [2.087, 7.38, 1.044], [-2.087, 2.952, 3.131], [2.087, 8.855, 3.131], [2.087, 2.952, 3.131], [-2.087, 8.855, 3.131], [4.174, 4.428, 3.131], [0.0, 4.428, 3.131], [0.0, 10.331, 3.131], [-4.174, 4.428, 3.131], [0.0, 5.904, 5.218], [-4.174, 5.904, 5.218], [4.174, 5.904, 5.218], [0.0, 0.0, 5.218], [6.262, 7.38, 5.218], [2.087, 7.38, 5.218], [-6.262, 7.38, 5.218], [-2.087, 7.38, 5.218], [0.007, 10.344, 7.298], [-4.188, 4.426, 7.299], [-2.088, 2.967, 7.301], [2.074, 8.85, 7.306], [-2.086, 8.874, 7.296], [4.173, 4.442, 7.324], [2.088, 2.96, 7.317], [-0.002, 4.442, 7.33], [6.263, 7.39, 9.376], [-4.181, 5.935, 9.36], [0.008, 11.822, 9.387], [2.064, 7.368, 9.386], [4.182, 5.908, 9.438], [-2.102, 7.393, 9.381], [-6.254, 7.423, 9.449], [-0.028, 5.901, 9.449], [-4.153, 4.361, 11.37], [2.229, 3.151, 11.437], [-0.018, 10.378, 11.47], [-2.143, 8.952, 11.401], [2.073, 8.83, 11.494], [-0.036, 4.394, 11.552], [-2.111, 2.788, 11.617], [4.229, 4.699, 11.7], [6.957, 6.095, 13.081], [-4.297, 5.6, 13.563], [2.719, 7.014, 13.646], [-5.71, 7.72, 13.821], [-1.938, 7.648, 13.87], [0.101, 5.348, 13.942], [0.437, 1.874, 13.983], [-2.814, 3.27, 14.675], [0.878, 9.957, 14.719], [4.497, 4.721, 14.723], [-7.016, 6.412, 15.867], [-1.508, 10.324, 15.889], [-4.324, 8.387, 15.901], [5.02, 6.994, 15.926], [-2.428, 5.655, 15.922], [-0.514, 3.104, 15.939], [0.389, 7.721, 15.955], [-5.147, 3.744, 15.943], [2.235, 5.105, 15.981], [-1.949, 8.041, 16.63], [2.702, 7.379, 16.649], [-0.109, 5.394, 16.683], [-4.72, 6.033, 16.666], [-1.033, 0.767, 16.666], [1.804, 2.831, 16.695], [0.856, 10.001, 16.732], [-2.831, 3.414, 16.74], [4.524, 4.716, 16.756], [-1.022, 6.72, 17.552], [-2.844, 9.325, 17.586], [-5.647, 7.364, 17.571], [-0.097, 11.306, 17.57], [0.838, 4.102, 17.597], [-3.8, 4.731, 17.596], [-1.918, 2.096, 17.588], [3.61, 6.065, 17.593], [1.776, 8.674, 17.596], [-3.323, 7.044, 18.462], [-0.553, 9.014, 18.49], [-6.114, 5.058, 18.5], [5.95, 5.724, 18.488], [0.388, 1.79, 18.46], [4.09, 8.36, 18.49], [1.295, 6.388, 18.496], [-1.466, 4.431, 18.519], [3.16, 3.744, 18.521], [-2.865, 9.337, 19.365], [-5.647, 7.367, 19.36], [-0.087, 11.304, 19.354], [3.628, 6.06, 19.369], [0.845, 4.09, 19.376], [-1.935, 2.118, 19.367], [1.776, 8.686, 19.37], [-1.015, 6.717, 19.356], [-3.796, 4.741, 19.367], [4.552, 4.744, 20.244], [1.767, 2.769, 20.247], [-1.008, 0.81, 20.238], [2.697, 7.368, 20.25], [-0.087, 5.407, 20.248], [-2.868, 3.429, 20.249], [0.835, 9.991, 20.244], [-1.944, 8.028, 20.242], [-4.72, 6.061, 20.24], [2.235, 5.074, 21.135], [-0.548, 3.108, 21.137], [5.014, 7.042, 21.14], [0.374, 7.69, 21.142], [-2.412, 5.734, 21.13], [-5.185, 3.769, 21.134], [-1.475, 10.323, 21.132], [-4.254, 8.348, 21.136], [-7.041, 6.379, 21.132], [4.555, 4.748, 21.991], [1.767, 2.778, 21.99], [-1.011, 0.815, 21.99], [2.697, 7.371, 21.995], [-0.087, 5.406, 21.994], [-2.871, 3.433, 21.994], [0.841, 9.992, 21.99], [-1.942, 8.026, 21.992], [-4.719, 6.057, 21.991], [3.622, 6.054, 22.881], [0.844, 4.093, 22.878], [-1.943, 2.124, 22.881], [1.771, 8.686, 22.882], [-1.018, 6.714, 22.88], [-3.796, 4.744, 22.881], [-0.086, 11.306, 22.875], [-2.866, 9.337, 22.877], [-5.649, 7.367, 22.877], [1.297, 6.384, 23.734], [-1.459, 4.422, 23.736], [4.082, 8.349, 23.74], [-0.547, 9.01, 23.726], [-3.331, 7.039, 23.735], [-6.116, 5.072, 23.729], [5.95, 5.737, 23.729], [3.16, 3.766, 23.737], [0.371, 1.793, 23.729], [3.615, 6.054, 24.628], [0.843, 4.094, 24.624], [-1.946, 2.129, 24.623], [1.775, 8.684, 24.634], [-1.014, 6.712, 24.631], [-3.795, 4.745, 24.629], [-0.084, 11.303, 24.62], [-2.87, 9.338, 24.622], [-5.652, 7.363, 24.62], [2.696, 7.371, 25.513], [-0.087, 5.405, 25.514], [-2.871, 3.434, 25.509], [0.846, 9.994, 25.504], [-1.943, 8.024, 25.499], [-4.722, 6.05, 25.504], [-1.004, 0.815, 25.491], [4.547, 4.747, 25.503], [1.77, 2.779, 25.492]]}}], "notes_on_the_results": {"notes": ["in cell 1 the two interfaces together are rich in the semiconductor's anions, as the search could choose among a face's endings and add atoms; a real contact with fewer to draw on could have another barrier", "at electron barriers under 0.09 eV the Fermi level is inside r²SCAN's own conduction band, whose electrons may hold the barrier up", "the search could add or remove atoms at the chemical potentials given, as if from a reservoir, and the interface energy includes what that gained; had the two crystals been their only source, with pure elements left over, the same cells would give 2.09 J/m², or less if those elements reacted in turn"]}, "run_times": ["structure search with the learned potential PET-MAD, 6 runs (122 to 269 atoms): 993 to 1,641 s each on 16 vCPUs (AMD EPYC, Intel Xeon).", "r²SCAN relaxation in our DFT code, 2 runs (252 to 264 atoms): 349 to 622 s each on 16 vCPUs (AMD EPYC, Intel Xeon).", "r²SCAN single point in our DFT code (264 atoms): 531 s on 60 vCPUs (AMD EPYC).", "r²SCAN relaxation in our DFT code (269 atoms): 227 s on 60 vCPUs (AMD EPYC).", "r²SCAN single point in our DFT code, 2 runs (252 to 269 atoms): 167 to 234 s each on 60 vCPUs (AMD EPYC)."]}